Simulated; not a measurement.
{"what": "The least recoil energy that knocks Zn off a surface, as in sputtering and in the ion step of plasma atomic layer etching", "surface": "a rearranged form of amorphous InGaZnO₄ with OH, then modified (added HF: 4 in the cell, or 3.4 per nm²)", "kick": "It's given to the Zn atom, along the outward normal.", "series": "Other records change the material, its ending, the modifier, its coverage, the kicked atoms or the angle.", "method": "Born–Oppenheimer molecular dynamics in plane-wave PAW DFT, with r²SCAN in VASP, a cutoff of 400 eV and no dipole correction. It has Γ alone, Gaussian smearing of 0.08 eV, whose free energy it follows, and the PAW files F, Ga_d, H, In_d, O and Zn.", "search": "The kicked atoms are given one common velocity, and the rest start still, at 0 K. Velocity Verlet moves them on VASP's forces, with no thermostat and a time step that keeps each move under about 0.1 Å. As bonds stretch, the electrons are solved again from spin-polarised starts, and a lower state is taken. A trial near the threshold then goes back to about where that state became the lower. The energy that it still gains is added to the outward motion of the kicked atoms and their ligands. A trial ends once the leading atom has turned back, or has come clear, with whatever it carries, by 2.5 Å more than the covalent radii's sum and at least 4 Å, or by 0.8 Å less once it's over the whole slab and pulled by under 0.2 eV/Å. One that does neither in 1.6 ps or 700 steps, or that nears the slab's next image, counts as not leaving. One that is clear counts as leaving if it has energy to spare. That is its kinetic energy along the normal, less the binding that remains and the numerical drift of the total energy, of which a hot molecule, or one with atoms that weren't kicked, is charged only its rise's share. The binding comes from the slab and the fragment calculated apart, each neutral and as it stands. Kicks are tried until one that takes it off and one that doesn't lie within 6%. That assumes that a stronger kick never does less, which can fail where the atom runs into others or can take them with it. Where that seemed likely, a weaker kick was tried too.", "limits": "This is one site and one direction, and counts only the first flight. What leaves is taken to be neutral, and the electrons stay in their lowest state that was found. Their total spin is free to change, which a real flight may be too quick for, and would then cost more. There are no vibrations, which would spread the threshold, and no spin–orbit coupling, which would lower it for a heavy open-shell atom. It isn't the ion energy at which sputtering begins, since an ion passes on only part of its energy, and that has to be turned outwards.", "check_against_measurements": "Three thresholds in r²SCAN were checked against electron-beam damage. A threshold's largest part is the energy to free an atom, which was checked by 24 elements' cohesive energies, without zero-point or spin–orbit terms. In r²SCAN those are a mean of 0.36 eV (6%) off, and the differences between elements 0.51 eV (25%), of which 94% have the right sign. The three thresholds meet the marks that were set beforehand, and those differences miss theirs, of 20%. Neither check has a surface of this sort, so it's unchecked.", "slab": "Ga₁₂In₁₂Zn₁₂F₄H₁₈O₅₅, over 116 Å². The slab was cut from a glass that the learned potential PET-MAD-S 1.6 quenched from the melt, and that r²SCAN+rVV10 relaxed to zero stress. Its lower part is held, and carries three split water molecules. That potential placed the water, and annealed the slab, and r²SCAN+rVV10 then chose among several forms. This is one patch of 1.2 nm² of one glass, whose sites differ from each other and from other patches'. All that, and any count in its name, describes the surface as it was first made. A further search with nothing added, on learned potentials and then in DFT, found a rearranged form, which is the start here. Its energy against the first, in eV a cell, is -0.44 in r²SCAN+rVV10, -0.20 in RPBE and -0.43 in rev-vdW-DF2. Back bonds broken: 3 Ga–O, 2 In–O and 1 Zn–O. New ones: 2 In–O, 1 Ga–O and 1 Zn–O. A real surface needn't have this form. The modified layer is the lowest, in r²SCAN+rVV10 in our DFT code, of those that learned potentials proposed after 5,811 trial structures. A plasma leaves a layer that is less ordered, and often thicker. Its lattice is r²SCAN+rVV10's, from our DFT code. Its free atoms were relaxed in r²SCAN in VASP, to a largest force of 0.04 eV/Å.", "threshold_in_r²SCAN": {"eV": 9.97, "between_eV": [9.839, 10.38], "found": "where the spare energy vanishes, by interpolation", "the_Zn_leaves_just_above_it_as": "ZnF(OH)"}, "the_kicked_atoms": {"about": "In r²SCAN, before the kick. Bonds are judged by distance, up to 1.25 times the covalent radii's sum, but none is counted between a compound's cations, and only one for an H on a non-metal. Bader's charges scatter by about 0.1 e between like atoms.", "kicked_mass_Da": 65.4, "depth_of_the_Zn_under_the_highest_atom_Å": 1.29, "bonds_to_the_rest_Å": {"Zn–O": [1.91, 1.94, 2.0], "Zn–F": [1.94]}, "Bader_charges_e": {"the_kicked_Zn": 1.34, "mean_of_the_atoms_that_hold_it": {"F": -0.77, "O": -1.3}}, "the_slab's_gap_on_these_k_points_eV": 2.04}, "frozen_removal_energy": {"about": "The energy to take the kicked atoms far away with every atom frozen, theirs and the slab's, as single points on the r²SCAN structure. The slab and the free atoms are each neutral, and each the lowest that a few starting spins led to. The other methods start from r²SCAN's electronic states, and only rVV10 has long-range dispersion. Nothing relaxes, so it's more than a desorption energy.", "eV": {"r²SCAN": 8.81, "r²SCAN+rVV10": 9.02, "PBEsol": 8.43, "RPBE": 6.85, "HSE06": 8.88}, "the_methods": "agree that it costs energy", "spread_eV": 2.16, "spread_%_of_r²SCAN's": 24.6, "moments_in_r²SCAN_μB": {"free Zn": 0, "the slab that is left": 2.0}}, "trials_in_r²SCAN": [{"kick_eV": 9.326, "outcome": "ZnF(OH) comes clear, but would fall back", "after_fs": 383, "steps_calculated": 258, "highest_rise_Å": 3.78, "kinetic_energy_along_the_normal_eV": 0.0, "binding_that_remains_eV": 0.36, "spare_eV": -0.5, "drift_of_the_total_energy_%_of_the_kick": 9.2}, {"kick_eV": 9.839, "outcome": "ZnF(OH) comes clear, but would fall back", "after_fs": 296, "steps_calculated": 199, "highest_rise_Å": 4.46, "binding_that_remains_eV": 0.25, "spare_eV": -0.11, "drift_of_the_total_energy_%_of_the_kick": 6.8}, {"kick_eV": 10.38, "outcome": "ZnF(OH) leaves", "after_fs": 285, "steps_calculated": 198, "highest_rise_Å": 5.01, "binding_that_remains_eV": 0.09, "spare_eV": 0.35, "drift_of_the_total_energy_%_of_the_kick": 5.9}, {"kick_eV": 11.97, "outcome": "ZnF(OH) leaves", "after_fs": 150, "steps_calculated": 100, "highest_rise_Å": 3.83, "kinetic_energy_along_the_normal_eV": 1.38, "binding_that_remains_eV": 0.16, "spare_eV": 1.14, "gained_by_changes_of_spin_state_eV": 0.02, "drift_of_the_total_energy_%_of_the_kick": 1.4}, {"kick_eV": 12.63, "outcome": "ZnF(OH) leaves", "after_fs": 237, "steps_calculated": 164, "highest_rise_Å": 4.98, "kinetic_energy_along_the_normal_eV": 1.16, "binding_that_remains_eV": 0.14, "spare_eV": 0.93, "gained_by_changes_of_spin_state_eV": 0.04, "drift_of_the_total_energy_%_of_the_kick": 2.1}], "the_slowest_flight_that_left": {"about": "In r²SCAN, after the kick of 10.38 eV. The rise, the kinetic energy and the pull are along the normal, for the centre of mass of the kicked atoms with any ligands that hung on them, less any that have broken away. Their moment is that within the PAW spheres, which hold only part of it.", "columns": ["fs", "rise_Å", "kinetic_energy_eV", "the_cell's_potential_energy_eV", "pull_back_eV_per_Å", "moment_μB"], "rows": [[10.3, 0.56, 9.75, 0.6, 1.7, 0.0], [19.3, 1.03, 8.72, 1.4, 2.79, 0.0], [29.8, 1.54, 6.94, 2.8, 4.36, 0.0], [41.8, 2.03, 4.54, 4.72, 5.26, 0.0], [58.3, 2.53, 1.82, 6.68, 5.42, 0.0], [104.82, 3.0, 0.08, 6.2, 1.68, 0.0], [194.8, 3.51, 0.89, 8.05, -2.81, 0.0], [221.8, 4.02, 1.01, 7.37, 2.56, 0.0], [251.83, 4.51, 1.01, 6.6, -0.6, 0.0], [285.1, 5.01, 0.29, 7.01, 2.04, 0.0]], "hardest_pull_eV_per_Å": 5.66, "at_a_rise_of_Å": 2.49, "as_ZnF(OH)_comes_clear": {"angle_from_the_normal_deg": 14, "kinetic_energy_of_its_sideways_motion_eV": 0.04, "kinetic_energy_of_its_rotation_and_vibration_eV": 1.77, "kinetic_energy_of_the_slab_eV": 1.57, "largest_move_of_an_atom_of_the_slab_Å": 1.55}}, "least_energy_of_a_particle_that_could_give_the_kick": {"about": "By the kinematics of one elastic head-on collision, from the r²SCAN threshold. They hold only for one direct hit from behind the atom, as by an electron that has crossed a thin foil, and aren't thresholds for a plasma's ions.", "an_ion_eV": {"He": 45.8, "Ne": 13.8, "Ar": 10.6, "Kr": 10.1, "Xe": 11.2}, "an_electron_keV": 240.0}, "tests_of_the_method": {"The frozen removal energy in r²SCAN on a shifted 2×2 mesh": {"eV": 8.82, "difference_eV": 0.01, "difference_%": 0.1}}, "structure": {"about": "In Å, with atoms counted from 0.", "cell": [[10.829, 0.0, 0.0], [0.318, 10.751, 0.0], [0.0, 0.0, 25.8]], "symbols": ["O", "O", "Zn", "Zn", "O", "In", "In", "O", "O", "O", "Zn", "O", "O", "In", "Ga", "Ga", "O", "O", "O", "O", "O", "Zn", "O", "In", "In", "O", "O", "O", "O", "In", "O", "In", "Zn", "O", "Ga", "Zn", "In", "O", "Zn", "O", "O", "H", "H", "O", "H", "H", "O", "H", "H", "In", "O", "O", "O", "O", "Ga", "O", "O", "Zn", "O", "O", "Ga", "O", "O", "O", "Ga", "Ga", "In", "Zn", "Zn", "In", "In", "Ga", "O", "O", "O", "Ga", "O", "O", "Zn", "Zn", "O", "O", "O", "O", "Ga", "Ga", "Ga", "O", "O", "O", "O", "O", "O", "O", "O", "O", "O", "H", "H", "H", "H", "F", "H", "H", "H", "H", "H", "H", "F", "H", "F", "F", "H"], "positions": [[8.868, 9.608, 3.05], [4.489, 2.702, 5.114], [3.717, 7.121, 3.902], [6.086, 3.032, 4.03], [6.423, 4.947, 3.963], [3.377, 4.463, 5.578], [2.622, 1.39, 5.402], [1.716, 3.176, 5.243], [3.888, 10.652, 4.162], [0.259, 7.92, 5.051], [0.766, 6.134, 4.088], [2.601, 5.678, 4.016], [10.501, 5.272, 5.447], [7.698, 0.346, 4.124], [4.83, 9.322, 5.173], [9.493, 8.29, 4.071], [5.386, 7.717, 4.442], [3.435, 8.628, 6.243], [8.09, 4.944, 6.619], [6.345, 10.305, 5.376], [8.415, 7.617, 5.45], [1.709, 9.127, 5.236], [9.246, 10.39, 5.787], [6.727, 6.307, 5.645], [10.23, 7.105, 6.838], [7.258, 2.042, 5.269], [2.184, 5.177, 7.183], [3.678, 0.929, 7.12], [9.913, 2.411, 6.734], [0.573, 3.853, 6.89], [4.987, 5.459, 6.582], [7.68, 9.351, 6.783], [4.381, 7.154, 7.381], [0.994, 0.127, 5.881], [10.218, 0.599, 6.681], [8.079, 2.971, 6.749], [5.629, 1.426, 6.6], [6.286, 7.765, 7.385], [2.419, 8.978, 7.968], [6.467, 2.804, 7.964], [10.09, 6.826, 2.95], [9.985, 6.903, 2.0], [9.552, 5.044, 5.396], [6.706, 1.677, 2.732], [6.159, 1.301, 2.038], [6.772, 5.285, 3.134], [2.513, 8.651, 3.381], [1.832, 8.44, 2.737], [3.297, 10.146, 3.561], [2.34, 5.521, 9.223], [0.589, 8.501, 7.82], [3.338, 7.475, 8.925], [10.412, 5.449, 8.202], [7.139, 5.741, 9.199], [10.31, 9.28, 9.122], [8.814, 8.324, 8.365], [6.55, 0.101, 8.131], [5.778, 4.653, 8.209], [2.855, 10.255, 9.448], [1.38, 2.203, 8.172], [2.813, 1.207, 8.731], [9.932, 0.276, 8.503], [3.472, 2.163, 10.187], [8.742, 3.072, 9.383], [8.785, 4.933, 8.881], [7.23, 7.591, 9.243], [7.042, 1.715, 9.697], [4.193, 8.763, 10.111], [9.366, 0.806, 12.113], [1.915, 2.671, 11.767], [10.57, 2.13, 9.424], [4.898, 4.292, 11.116], [7.998, 7.963, 11.053], [0.278, 1.305, 11.243], [10.311, 6.701, 12.749], [8.044, 4.023, 11.719], [8.029, 0.242, 10.809], [1.056, 4.027, 10.348], [10.804, 8.542, 12.595], [1.778, 10.365, 11.254], [6.474, 3.327, 11.07], [6.085, 9.019, 9.775], [9.218, 5.188, 10.852], [11.172, 9.068, 10.703], [8.506, 6.907, 12.473], [7.109, 9.672, 11.249], [0.155, 5.371, 11.505], [7.544, 5.367, 12.973], [9.58, -0.665, 13.334], [3.656, 3.749, 12.428], [1.42, 6.573, 10.796], [8.961, 2.7, 12.645], [14.955, 8.619, 12.033], [0.568, 4.057, 12.92], [2.51, 0.802, 12.505], [4.289, 4.781, 9.499], [6.252, 9.724, 12.868], [-2.032, -0.966, 13.818], [6.577, 5.574, 12.86], [4.911, 9.059, 12.512], [4.146, 1.552, 10.587], [5.42, 0.683, 10.68], [6.034, -0.539, 8.729], [9.818, 3.09, 12.922], [0.657, 4.441, 13.803], [14.101, 8.678, 12.536], [3.582, 4.471, 13.068], [3.441, 0.639, 12.706], [12.664, 9.008, 12.909], [1.116, 7.51, 10.656], [8.049, 8.02, 13.88], [5.254, 5.818, 12.093], [6.737, 9.123, 13.469]], "held_atoms": [0, 1, 2, 3, 4, 5, 6, 7, 8, 9, 10, 11, 12, 13, 14, 15, 16, 17, 18, 19, 20, 21, 22, 23, 24, 25, 26, 27, 28, 29, 30, 31, 32, 33, 34, 35, 36, 37, 38, 39, 40, 41, 42, 43, 44, 45, 46, 47, 48], "kicked_atoms": [78], "direction_of_the_kick": [0, 0, 1], "moves_of_over_0.2_Å_by_the_end_of_the_trial_at_10.38_eV": {"Ga 64": [0.0, -0.1, 0.34], "In 66": [-0.21, 0.03, 0.0], "Zn 68": [-0.22, 0.55, -0.39], "O 74": [-0.01, -0.37, 0.45], "Ga 75": [-0.14, 0.29, 0.45], "O 76": [-0.18, 0.12, 0.12], "O 77": [-0.11, -0.1, 0.17], "Zn 78": [-0.3, -0.15, 5.01], "Zn 79": [-0.17, -0.1, -0.1], "O 80": [0.04, 0.21, 0.13], "O 82": [-0.02, -0.04, 0.2], "O 83": [0.09, -0.19, -0.08], "Ga 84": [0.35, 0.33, 0.01], "O 87": [-0.03, 0.52, 0.22], "O 88": [0.97, -0.49, 2.92], "O 91": [-0.16, 0.21, 0.34], "O 92": [-0.5, -0.3, -0.23], "O 94": [0.06, -0.25, -0.25], "O 96": [-0.59, 0.03, -0.26], "H 97": [0.94, 0.3, 2.13], "H 98": [0.0, 0.56, 0.2], "H 99": [-0.58, -0.23, -0.26], "F 101": [-0.2, 0.08, -0.01], "H 103": [-0.11, 0.17, 0.23], "H 104": [-0.08, 0.22, 0.05], "H 105": [0.66, -1.28, -0.57], "H 106": [0.04, -0.25, 0.23], "H 107": [0.06, -0.33, -0.31], "F 108": [-0.93, -1.73, 5.11], "F 110": [0.28, 0.74, -0.28], "F 111": [-0.27, 0.05, 0.19], "H 112": [-0.64, 0.46, -0.01]}}, "run_times": ["r²SCAN relaxation in VASP (113 atoms): 772 s on 32 vCPUs (AMD EPYC).", "single point in VASP (r²SCAN), 9 runs (109 to 113 atoms): 143 to 1,081 s each on 32 vCPUs (AMD EPYC, Intel Xeon).", "single points of a free atom or molecule in VASP, in several spin states (r²SCAN), 6 runs (1 to 4 atoms): 25 to 136 s each on 16 vCPUs (AMD EPYC, Intel Xeon).", "a leg of a r²SCAN trajectory in VASP, 19 runs (113 atoms): 1,220 to 5,070 s each on 32 vCPUs (AMD EPYC, Intel Xeon).", "single points in VASP (r²SCAN, r²SCAN+rVV10, PBEsol, RPBE), 2 runs (112 to 113 atoms): 320 to 1,005 s each on 32 vCPUs (AMD EPYC).", "single points of a free atom or molecule in VASP, in several spin states (r²SCAN, r²SCAN+rVV10, PBEsol, RPBE) (1 atoms): 69 s on 16 vCPUs (AMD EPYC).", "r²SCAN single point in VASP, with Bader's charges by critic2 (113 atoms): 152 s on 32 vCPUs (AMD EPYC).", "single points in VASP (r²SCAN, HSE06), 2 runs (112 to 113 atoms): 713 to 2,318 s each on 32 vCPUs (AMD EPYC, Intel Xeon).", "single points of a free atom or molecule in VASP, in several spin states (r²SCAN, HSE06) (1 atoms): 53 s on 16 vCPUs (AMD EPYC)."]}